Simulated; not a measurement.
{"formula": "Cu3VSeS3", "space_group": "R3m", "property": "Seebeck coefficient against doping and temperature", "of": {"carriers": "electrons"}, "method": {"name": "Boltzmann equation at a constant relaxation time, on r²SCAN's bands with spin–orbit coupling", "program": "The DFT code and BoltzTraP2 26.3.1", "known_error": "In our only tests with gaps over 1 eV in r²SCAN, on three oxides and TiCoSb, whose gaps reach 2.2 eV, it fell short of all 14 measured coefficients, typically by a third."}, "notes": ["BoltzTraP2 interpolated the bands from 143 k-points that symmetry leaves distinct, and misses further points near the edges by about 1 meV.", "Each mass is that of one parabolic band with as many electrons and the same conductivity or Seebeck coefficient. Those are of the electrons alone, and count the undoped crystal's own among them.", "The values without an axis are for grains of all orientations side by side.", "While one sign of carrier conducts, the coefficient depends on how the relaxation time changes with energy, and not on its length. The second set of values has scattering in proportion to the density of states, which in doped crystals missed measurements by more, nearly always falling short, and sometimes had the wrong sign.", "Doping only moves the Fermi level in the static crystal's bands, which is crude at 10²¹ per cm³. Phonon drag and polarons are left out, and whether the crystal can be so doped or so heated isn't calculated.", "The remaining notes are on the crystal's structure and ground state.", "r²SCAN puts Cu's and Ag's filled d levels too high, so such a compound's gap is typically 0.6 to 1.1 eV too narrow, and can close."], "caution": "Some of these results are doubtful; see the notes after them.", "structure": {"cell": {"a": 7.747, "c": 9.223}, "sites": [["Cu", "9b", 0.1639, 0.8361, 0], ["V", "3a", 0, 0, 0.169], ["Se", "3a", 0, 0, 0.4227], ["S", "9b", 0.1788, 0.8212, 0.7544]], "relaxed_in": "r²SCAN", "starting_structure": "a guess, made by putting other elements into another crystal's structure, and relaxing or resizing it with learned potentials"}, "values": {"net_doping_per_cm3": [1e+18, 1e+19, 1e+20, 1e+21], "seebeck_coefficient_microvolt_per_K": {"300 K": [-678, -480, -285, -116], "600 K": [-772, -574, -377, -188], "900 K": [75, -591, -426, -233]}, "seebeck_coefficient_with_scattering_by_density_of_states_microvolt_per_K": {"300 K": [-610, -412, -219, -48], "600 K": [-702, -506, -309, -121], "900 K": [473, -458, -368, -178]}, "seebeck_coefficient_by_axis_microvolt_per_K": {"a": {"300 K": [-678, -480, -285, -117], "600 K": [-772, -574, -377, -188], "900 K": [89, -589, -425, -231]}, "c": {"300 K": [-677, -479, -284, -114], "600 K": [-771, -573, -376, -188], "900 K": [48, -596, -430, -236]}}, "conductivity_over_relaxation_time_1e18_per_ohm_m_s": {"300 K": [0.013, 0.13, 1.2, 10], "600 K": [0.0081, 0.081, 0.8, 7.0], "900 K": [0.016, 0.058, 0.56, 5.2]}, "conductivity_over_relaxation_time_by_axis_1e18_per_ohm_m_s": {"a": {"300 K": [0.012, 0.12, 1.2, 10], "600 K": [0.008, 0.08, 0.79, 6.9], "900 K": [0.017, 0.058, 0.56, 5.1]}, "c": {"300 K": [0.013, 0.13, 1.3, 10], "600 K": [0.0083, 0.083, 0.82, 7.1], "900 K": [0.016, 0.06, 0.58, 5.3]}}, "undoped_seebeck_coefficient_microvolt_per_K": {"600 K": 589, "900 K": 477}, "undoped_seebeck_coefficient_with_scattering_by_density_of_states_microvolt_per_K": {"600 K": 865, "900 K": 610}, "undoped_seebeck_coefficient_by_axis_microvolt_per_K": {"a": {"600 K": 598, "900 K": 486}, "c": {"600 K": 570, "900 K": 460}}, "undoped_conductivity_over_relaxation_time_1e18_per_ohm_m_s": {"600 K": 0.00032, "900 K": 0.021}, "undoped_conductivity_over_relaxation_time_by_axis_1e18_per_ohm_m_s": {"a": {"600 K": 0.00032, "900 K": 0.022}, "c": {"600 K": 0.00031, "900 K": 0.021}}, "undoped_carriers_of_each_sign_per_cm3": {"600 K": 8500000000000000.0, "900 K": 6.7e+17}, "fermi_level_above_the_conduction_band_bottom_eV": {"300 K": [-0.14, -0.08, -0.02, 0.06], "600 K": [-0.35, -0.23, -0.11, 0.02], "900 K": [-0.57, -0.41, -0.23, -0.04]}, "conductivity_mass_in_electron_masses": {"300 K": [2.2, 2.2, 2.3, 2.8], "600 K": [3.5, 3.5, 3.5, 4.0], "900 K": [4.9, 5.0, 5.0, 5.4]}, "seebeck_mass_in_electron_masses": {"300 K": [4.2, 4.2, 4.2, 4.3], "600 K": [4.3, 4.3, 4.3, 4.3], "900 K": [4.3, 4.3, 4.3, 4.2]}, "highest_power_factor_over_relaxation_time_1e10_W_per_m_K2_s": {"300 K": 15, "600 K": 25, "900 K": 28}, "doping_at_that_power_factor_per_cm3": {"300 K": 6e+20, "600 K": 1e+21, "900 K": 1e+21}, "seebeck_coefficient_at_that_power_factor_microvolt_per_K": {"300 K": -153, "600 K": -188, "900 K": -233}, "gap_of_these_bands_eV": 1.1}, "ground_state": {"method": "r²SCAN", "program": "dft", "energy_above_hull_meV_per_atom": 0, "magnetic_order": "none"}, "notes_on_the_results": {"notes": ["The undoped crystal's own electrons and holes change the coefficient by 10 μV/K or more up to 10¹⁹ per cm³ at 900 K, and the second set's often at heavier doping and lower temperature too. Those values, of which some even have their sign reversed, hang on the gap, and on giving electrons and holes the same relaxation time. r²SCAN usually makes a gap too narrow. HSE06 gives these bands a gap of 1.88 eV.", "The bands have a gap of 1.10 eV, against a gap of 1.11 eV without spin–orbit coupling.", "Within 0.3 eV of their bottom, the conduction bands have minima at the zone-boundary point k = (0.5, 0, 0.5) (3 valleys) and at Γ (one valley, 0.11 eV higher). Here k is in the reciprocal axes of the conventional cell. Valleys with a barrier of under 15 meV between them count as one.", "The undoped values hang on the gap, and the coefficient above all on the assumption that electrons and holes have the same relaxation time. At 600 K they hold only for a perfect crystal, since a real one's defects can outnumber so few carriers. At 600 K the coefficient can be tens of μV/K off, since the sums count no state over 18 kT from the Fermi level. At 300 K the gap is too wide for the sums to give them.", "The highest power factor is sought among the dopings of 10¹⁷ to 10²¹ per cm³ that give the coefficient the carriers' own sign, and leave the Fermi level within 0.5 eV of the gap. At 600 and 900 K it is still rising at one of those limits."]}, "run_times": {"this_property": ["r²SCAN+SOC single point with band energies, 3 runs (8 atoms, 54 k-points): from 9 s (bands at 24 k-points) to 40 s (bands at 124 k-points) on 16 vCPUs, summing to 64 s.", "BoltzTraP2, band interpolation and Boltzmann transport (8 atoms, 16 bands, 143 irreducible k-points): 7 s on 4 vCPUs (Intel Xeon).", "BoltzTraP2, band interpolation and search for valleys (8 atoms, 16 bands, 143 irreducible k-points): 3 s on 4 vCPUs (Intel Xeon).", "Together these used 18 vCPU-minutes."]}}